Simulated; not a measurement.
{"formula": "CdTiO3", "space_group": "R-3", "property": "lattice thermal conductivity", "of": {"temperature_K": 600}, "method": {"name": "the phonons' Boltzmann equation with three-phonon, four-phonon and isotope scattering, and wave-like tunnelling between branches, on forces from r²SCAN", "program": "The DFT code, phono3py 4.13 and FourPhonon 1.3, with our own scripts for the force constants", "known_error": "In our test of r²SCAN near 300 K on 7 crystals with such strongly damped phonons, it was typically a factor of 1.4 from the measured value, and mostly too low."}, "notes": ["The crystal is taken as perfectly ordered, and any mixing of its elements on one kind of site, as in a solid solution, would usually lower the conductivity, and greatly if their masses differ widely.", "The conductivity is a mean over directions, for the perfect lattice as it is at 0 K, whether or not that survives to this temperature.", "The force constants were fitted to the forces in 142 randomly displaced supercells, with Born charges found by perturbation theory with r²SCAN.", "The strongest bonds set the cubic forces' share, which says little of a loosely held atom.", "The carriers' medians are weighted by the heat that each mode carries, and that of the free path needn't be the product of the other two. These medians follow whichever modes still carry the heat, so more scattering can raise them.", "Branches are counted from the lowest at each wavevector.", "The phonons' mesh has 1,089 wavevectors, and a listed mode's share of the heat is that of all its equivalent wavevectors together. The modes nearest Γ also stand for the longer waves that the mesh misses, so their shares, and those of the lowest frequencies, depend on the mesh.", "Tunnelling between branches is in the conductivity, and is left out of the shares of the heat and of the medians.", "Wavevectors q are in the reciprocal axes of the conventional cell.", "The remaining notes are on the crystal's structure and ground state.", "In a wide-gap oxide of Ti, V, Nb, Ta, Mo or W, the gap in r²SCAN is typically 0 to 15% below the measured edge of absorption, by our tests."], "caution": "Some of these results are doubtful; see the notes after them.", "values": {"conductivity_W_per_m_K": 3.2, "conductivity_by_axis_W_per_m_K": {"a": 3.4, "b": 3.4, "c": 2.8}, "isotopically_pure_conductivity_W_per_m_K": 3.3, "conductivity_in_100_nm_grains_W_per_m_K": 2.5, "conductivity_by_axis_within_one_100_nm_grain_W_per_m_K": {"a": 2.7, "b": 2.7, "c": 2.2}, "frequency_below_which_heat_is_carried_in_100_nm_grains_cm-1": {"50%": 66, "90%": 309}, "percent_of_heat_by_the_lowest_three_branches_in_100_nm_grains": 71, "lattice_thermal_diffusivity_mm2_per_s": 0.99, "isochoric_heat_capacity_MJ_per_m3_K": 3.27, "heat_carriers": {"median_free_path_nm": 22, "median_speed_km_per_s": 3.3, "median_lifetime_ps": 6.2, "percent_of_heat_capacity_that_carries_half_the_heat": 0.42}, "frequency_below_which_heat_is_carried_cm-1": {"50%": 59, "90%": 235}, "percent_of_heat_by_frequency_cm-1": {"0 to 50": 44, "50 to 100": 34, "100 to 150": 6, "150 to 200": 3, "200 to 250": 3, "250 to 300": 2, "300 to 350": 2, "350 to 400": 1, "400 to 450": 1, "over 450": 5}, "percent_of_heat_by_branch": {"1": 20, "2": 31, "3": 27, "4": 2, "5": 2, "6": 2, "7 to 30": 15}, "modes_that_carry_the_most_heat": [{"branch": 3, "at": "q = (1/11, 0, 0)", "equivalent_wavevectors": 6, "frequency_cm-1": 47, "speed_km_per_s": 6.8, "lifetime_ps": 18, "percent_of_heat": 10.3}, {"branch": 2, "at": "q = (1/11, 0, 0)", "equivalent_wavevectors": 6, "frequency_cm-1": 24, "speed_km_per_s": 3.6, "lifetime_ps": 29, "percent_of_heat": 4.6}, {"branch": 3, "at": "q = (0, 0, 1/3)", "equivalent_wavevectors": 2, "frequency_cm-1": 45, "speed_km_per_s": 5.9, "lifetime_ps": 23, "percent_of_heat": 4.2}, {"branch": 2, "at": "q = (1/11, 0, 1/3)", "equivalent_wavevectors": 6, "frequency_cm-1": 34, "speed_km_per_s": 3.3, "lifetime_ps": 30, "percent_of_heat": 4.0}, {"branch": 3, "at": "q = (1/11, 0, 1/3)", "equivalent_wavevectors": 6, "frequency_cm-1": 62, "speed_km_per_s": 6.0, "lifetime_ps": 7.5, "percent_of_heat": 3.4}, {"branch": 2, "at": "q = (0, 1/11, 1/3)", "equivalent_wavevectors": 6, "frequency_cm-1": 35, "speed_km_per_s": 3.3, "lifetime_ps": 23, "percent_of_heat": 3.1}, {"branch": 1, "at": "q = (0, 1/11, 1/3)", "equivalent_wavevectors": 6, "frequency_cm-1": 31, "speed_km_per_s": 3.7, "lifetime_ps": 18, "percent_of_heat": 3.0}, {"branch": 3, "at": "q = (0, 1/11, 1/3)", "equivalent_wavevectors": 6, "frequency_cm-1": 59, "speed_km_per_s": 5.7, "lifetime_ps": 6.0, "percent_of_heat": 2.4}], "heat_capacity_weighted_anharmonic_linewidth_percent_of_frequency": 6.5, "cubic_forces_at_classical_thermal_displacements_percent_of_harmonic": 22, "four_phonon_percent_of_heat_carrying_phonons_scattering": 14, "tunnelling_percent_of_conductivity": 21}, "structure": {"cell": {"a": 5.247, "c": 14.866}, "sites": [["Cd", "6c", 0, 0, 0.1368], ["Ti", "6c", 0, 0, 0.3505], ["O", "18f", 0.0112, 0.3896, 0.9259]], "relaxed_in": "r²SCAN", "starting_structure": "a calculated one from the Materials Project"}, "ground_state": {"method": "r²SCAN", "program": "dft", "energy_above_hull_meV_per_atom": 0, "magnetic_order": "none"}, "notes_on_the_results": {"notes": ["The conductivity would be 13% higher without four-phonon scattering, and unchanged in the relaxation-time approximation.", "Our own correction for the longest sound waves, which phono3py's mesh samples poorly, gives 13% of the conductivity.", "The grains' walls are taken to scatter every phonon. The conductivity in grains includes 0.67 W/(m K) of tunnelling, which was calculated again with the walls' scattering added to the modes' widths. The values by axis within one grain include tunnelling.", "Tunnelling isn't calculated again for the mean values without four-phonon scattering and with one isotope of each element, but is held at 0.67 W/(m K).", "By the fitted force constants, the lowest optical mode at Γ is 114 cm⁻¹, moving the atoms mostly along c, with 96% of its kinetic energy on Cd; and the lowest mode of the waves that double the cell, at q = (1/2, 0, 1/2), is 74 cm⁻¹, moving the atoms mostly perpendicular to c, with 78% of its kinetic energy on Cd and 15% on O. A mode can be low because its atoms are heavy, so these shares needn't show which atom is held most loosely.", "At 600 K its phonons are strongly damped. Heat then also shifts their frequencies, which is left out, and can change the value by a third or more.", "A separate calculation of its harmonic spectrum, by frozen waves, found no imaginary mode at its own wavevectors."]}, "run_times": {"this_property": ["Drawing of randomly displaced supercells: 2 s on 4 vCPUs (AMD EPYC).", "r²SCAN single point, 146 runs: from 5 s (30 atoms, 9 k-points) to 58 s (40 atoms, 12 k-points) on 4 vCPUs, summing to 51 min.", "r²SCAN DFPT permittivity and Born charges with their ground state (10 atoms, 98 k-points, further k-points of its own for the field's response): 14 s on 4 vCPUs (Intel Xeon 6975P-C).", "phono3py and FourPhonon, phonon Boltzmann transport with three-phonon scattering and randomly sampled four-phonon processes, after a fit of force constants to given forces (10 atoms, 1,089 three-phonon q-points): 4.1 min on 16 vCPUs (AMD EPYC).", "Together these used 4.5 vCPU-hours."]}}